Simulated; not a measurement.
{"formula": "Cu2SiS3", "space_group": "Cmc2_1", "property": "thermal expansion", "method": {"name": "the quasi-harmonic approximation to first order (Grüneisen's relation), by finite displacements in r²SCAN", "program": "The DFT code for the forces and stresses, with our own scripts for the phonons and their sums", "known_error": "In our test of r²SCAN on 31 insulators without moments, mostly simple and all bonded in three dimensions, the mean coefficient near 300 K was typically 9% from the measured one, and nine in ten were within 20%, while the seven whose axes were compared, all uniaxial, were typically 1 × 10⁻⁶/K off along an axis and 4 at worst, which a crystal that expands more may exceed."}, "notes": ["The phonons are frozen waves at 4 special wavevectors, in supercells of up to 24 atoms, with the crystal pulled and pushed by up to 0.8%.", "The modes and the stiffness are kept as at 0 K, so above 300 K a real crystal's coefficient usually rises further than these do.", "The full quasi-harmonic approximation, which lets the crystal soften as it swells, tends to overshoot in insulators. Here the full approximation takes each frequency as a straight line in the strain. In our test on seven cubic crystals, a fifth to a third of its rise over the first-order value came from that simplification.", "The listed modes are at the volume of 0 K, and their Grüneisen parameters are for pressure from all sides. A single mode's is less sure than a group's, above all at a low frequency.", "Left out are defects, melting and other changes of phase, and any anharmonicity beyond the modes' shift with strain.", "A mean coefficient is over the directions, and at one temperature unless a range is named. The bulk moduli are Reuss's bound. Those at 0 and 300 K are the static lattice's at those temperatures' volumes, so they have only the softening that comes from swelling. The modes are grouped by frequency, and their Grüneisen parameters are weighted by heat capacity. Those, the thermal pressures and any compliances are at the volume of 0 K with zero-point motion, and the mean coefficient is the thermal pressure over three times the modulus there.", "Wavevectors q are in the reciprocal axes of the conventional cell.", "The remaining notes are on the crystal's structure and ground state.", "r²SCAN puts Cu's and Ag's filled d levels too high, so such a compound's gap is typically 0.6 to 1.1 eV too narrow, and can close."], "structure": {"cell": {"a": 10.912, "b": 6.351, "c": 6.043}, "sites": [["Cu", "8b", 0.1614, 0.1638, 0], ["Si", "4a", 0, 0.3309, 0.471], ["S", "4a", 0, 0.3448, 0.8429], ["S", "8b", 0.1616, 0.177, 0.375]], "relaxed_in": "r²SCAN", "starting_structure": "a calculated one from the Materials Project"}, "values": {"mean_linear_expansion_at_300_K_1e-6_per_K": 11.3, "expansion_by_axis_at_300_K_1e-6_per_K": {"a": 12.1, "b": 13.0, "c": 8.7}, "thermal_pressure_by_axis_at_300_K_MPa_per_K": {"a": 2.9, "b": 3.0, "c": 2.7}, "compliances_at_0_K_per_TPa": {"S11": 9.32, "S22": 9.42, "S33": 6.59, "S12": -3.64, "S13": -1.53, "S23": -1.66}, "mean_linear_expansion_by_temperature_1e-6_per_K": {"100 K": 5.8, "200 K": 9.8, "300 K": 11.3, "400 K": 11.9, "500 K": 12.2, "700 K": 12.5, "1000 K": 12.7, "1300 K": 12.8}, "mean_linear_expansion_from_300_to_1000_K_1e-6_per_K": 12.4, "fully_quasi_harmonic_expansion_at_300_K_1e-6_per_K": 11.9, "mean_gruneisen_parameter_at_300_K": 1.4, "mean_frequency_by_third_of_the_modes_cm-1": {"lowest": 91, "middle": 229, "highest": 404}, "gruneisen_parameter_by_third_of_the_modes": {"lowest": 1.1, "middle": 1.8, "highest": 1.4}, "part_of_mean_expansion_by_third_of_the_modes_1e-6_per_K": {"lowest": 3.2, "middle": 4.9, "highest": 3.2}, "thermal_pressure_at_300_K_MPa_per_K": 2.9, "zero_point_swelling_percent_of_volume": 0.68, "volume_at_300_K_Å3_per_atom": 17.68, "density_at_300_K_g_per_cm3": 3.93, "static_bulk_modulus_GPa": 88, "bulk_modulus_at_0_K_GPa": 86, "bulk_modulus_at_300_K_GPa": 83, "heat_capacity_at_constant_pressure_at_300_K_J_per_K_mol_atoms": 22.1, "specific_heat_at_300_K_J_per_g_K": 0.528, "calculated_wavevectors": [{"at": "q = (1/2, 1/2, 0)", "percent_of_zone": 25.0, "modes_as_cm-1_and_gruneisen_parameter": [[66, -0.2], [70, 0.6], [71, 0.6], [72, 0.3], [76, 0.5], [86, 0.6], [90, 1.2], [91, 1.3], [102, 1.6], [110, 2.2], [118, 1.8], [125, 2.3], [164, 1.3], [167, 1.2], [174, 2.52], [196, 1.32], [211, 1.25], [232, 1.68], [236, 2.48], [240, 2.48], [273, 1.81], [278, 1.55], [281, 1.68], [286, 1.8], [287, 1.64], [296, 1.62], [305, 1.6], [307, 1.67], [330, 1.4], [358, 1.64], [396, 1.83], [429, 1.24], [503, 1.03], [505, 0.98], [553, 0.96], [570, 0.9]]}, {"at": "q = (1, 0, 0)", "percent_of_zone": 25.0, "modes_as_cm-1_and_gruneisen_parameter": [[65, -0.2], [73, 0.3], [75, 0.5], [75, 0.5], [82, 1.6], [83, 0.8], [83, 0.5], [92, 1.0], [93, 1.9], [117, 2.4], [119, 2.1], [125, 1.5], [163, 1.4], [173, 2.14], [175, 1.31], [186, 1.67], [215, 1.49], [238, 1.33], [241, 2.25], [242, 2.08], [260, 2.09], [267, 2.15], [282, 1.83], [292, 1.51], [293, 1.43], [296, 1.69], [302, 1.46], [309, 1.73], [329, 1.49], [358, 1.68], [397, 1.84], [425, 1.25], [492, 1.07], [505, 0.97], [551, 0.98], [583, 0.87]]}, {"at": "q = (1/2, 1/2, 1/2)", "percent_of_zone": 25.0, "modes_as_cm-1_and_gruneisen_parameter": [[72, 0.2], [72, 0.2], [78, 0.5], [78, 0.5], [83, 1.0], [83, 1.0], [94, 1.8], [94, 1.8], [106, 1.0], [106, 1.0], [121, 1.7], [121, 1.7], [179, 0.98], [179, 0.98], [190, 1.91], [190, 1.91], [217, 1.54], [217, 1.54], [240, 2.45], [240, 2.45], [272, 1.97], [272, 1.97], [282, 1.81], [282, 1.81], [291, 1.85], [291, 1.85], [297, 1.61], [297, 1.61], [358, 1.31], [358, 1.31], [413, 1.49], [413, 1.49], [506, 0.97], [506, 0.97], [560, 0.93], [560, 0.93]]}, {"at": "q = (1, 0, 1/2)", "percent_of_zone": 25.0, "modes_as_cm-1_and_gruneisen_parameter": [[75, 0.2], [75, 0.2], [79, 0.5], [79, 0.5], [84, 1.4], [84, 1.4], [92, 1.6], [92, 1.6], [104, 1.2], [104, 1.2], [124, 1.7], [124, 1.7], [179, 0.96], [179, 0.96], [192, 1.52], [192, 1.52], [214, 1.94], [214, 1.94], [239, 2.45], [239, 2.45], [271, 1.89], [271, 1.89], [285, 1.94], [285, 1.94], [287, 1.82], [287, 1.82], [301, 1.5], [301, 1.5], [357, 1.33], [357, 1.33], [413, 1.5], [413, 1.5], [502, 0.98], [502, 0.98], [566, 0.91], [566, 0.91]]}]}, "measured": ["Measured: density 3.81 g/cm³ (high-temperature form)."], "ground_state": {"method": "r²SCAN", "program": "dft", "energy_above_hull_meV_per_atom": 8, "magnetic_order": "none"}, "notes_on_the_results": {"notes": ["As a check, a set that samples the zone more coarsely (one special wavevector, in a supercell of 24 atoms) gives a mean coefficient of 10.8 × 10⁻⁶/K and a mean Grüneisen parameter of 1.35, both at 300 K. Along an axis the two sets' coefficients differ by up to 0.9 × 10⁻⁶/K. Both sets were chosen by the learned potentials PET-OMAD and PET-MAD, which give 10.3 and 10.7 × 10⁻⁶/K for the mean coefficient at 300 K, on structures that the potentials relaxed and DFT didn't.", "In the coarser set of wavevectors, the Grüneisen parameters of the groups of modes differ by up to 0.22, and their mean frequencies by up to 5%.", "Modes with a negative Grüneisen parameter cancel under 1% of what the rest adds to the mean coefficient. In the coarser set that share is 0%.", "In DFT the crystal has no imaginary mode at the wavevectors that were calculated for these numbers, near the volume that zero-point motion gives it. It is stable throughout the zone in the learned potentials PET-OMAD, PET-MAD and PET-OMat, on structures that the potentials relaxed and DFT didn't.", "A separate calculation of its harmonic spectrum, by frozen waves, found no imaginary mode at its own wavevectors."]}, "run_times": {"this_property": ["The learned potential PET-OMAD, relaxation, and quasi-harmonic phonons in supercells (12-atom unit cell): 2.2 min on 4 vCPUs (AMD EPYC).", "The learned potential PET-MAD, relaxation, and quasi-harmonic phonons in supercells (12-atom unit cell): 3.0 min on 4 vCPUs (AMD EPYC).", "The learned potential PET-OMat, relaxation, and quasi-harmonic phonons in supercells (12-atom unit cell): 2.2 min on 4 vCPUs (AMD EPYC).", "r²SCAN single point, 34 runs (12 atoms, 5×5×5 k-mesh): 13 to 19 s each on 4 vCPUs (AMD EPYC), summing to 8.8 min.", "r²SCAN single point, 402 runs (24 atoms, 60 k-points): from 11 s to 31 s (530 eV cutoff) on 16 vCPUs, summing to 2.0 h.", "Together these used 33 vCPU-hours."]}}